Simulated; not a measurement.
{"formula": "Ce3Sb2N2", "space_group": "C2/m", "property": "band gap", "method": {"name": "HSE06, without phonons or spin–orbit coupling, but for the values that name the coupling", "program": "dft", "known_error": "In our three tests on gaps that end in an empty f level, HSE06 without spin–orbit coupling lay 0 to 1.1 eV above the measured optical gap."}, "notes": ["The change that spin–orbit coupling makes to the gap is from HSE06 made self-consistent with it.", "Coordinates of k are in the reciprocal axes of the conventional cell."], "values": {"band_gap_eV": 0.31, "gap_type": "indirect", "valence_top_at": "Γ", "conduction_bottom_at": "zone-boundary point k = (1, 0, 0)", "least_direct_gap_eV": 0.58, "least_direct_gap_at": "Γ", "band_gap_with_spin_orbit_eV": 0.28, "least_direct_gap_with_spin_orbit_eV": 0.44}, "structure": {"cell": {"a": 12.549, "b": 4.077, "c": 7.495, "beta": 121.94}, "sites": [["Ce", "2a", 0, 0, 0], ["Ce", "4i", 0.1974, 0, 0.7698], ["Sb", "4i", 0.4337, 0, 0.6437], ["N", "4i", 0.2007, 0, 0.0765]], "relaxed_in": "r²SCAN", "starting_structure": "a calculated one from the Alexandria database"}, "ground_state": {"method": "r²SCAN", "program": "dft", "energy_above_hull_meV_per_atom": 38, "band_gap_eV": 0.21, "band_gap_with_spin_orbit_eV": 0.19, "magnetic_order": "none"}, "notes_on_the_results": {"notes": ["The coupling changes the ground state's gap by at most a third, and on average narrows its direct gaps by under a third of the least one, so the bands are taken not to be inverted by it."]}, "run_times": {"this_property": ["HSE06 single point with band energies, 4 runs (7 atoms): from 2.2 min (108 k-points, bands at 5 k-points) to 4.0 min (108 k-points, bands at 12 k-points) on 16 vCPUs (Intel Xeon), summing to 11 min.", "HSE06 single point, 2 runs (7 atoms): 54 s (72 k-points) and 81 s (108 k-points) on 16 vCPUs (Intel Xeon).", "HSE06+SOC single point with band energies, 2 runs (7 atoms, 72 k-points): 15 min (bands at 5 k-points) and 20 min (bands at 2 k-points) on 16 vCPUs (Intel Xeon).", "Together these used 13 vCPU-hours."]}}